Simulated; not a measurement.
{"formula": "C11H13NO3S", "space_group": "P-1", "property": "orbital make-up of the electronic states", "method": {"name": "r²SCAN+rVV10, with Löwdin's projections of the states", "program": "our DFT code", "known_error": "In our tests on 61 crystals, our DFT code and VASP agreed within 0.05 eV on a centre and 1 point on a share nine times in ten, but another choice of orbitals often changes a share by 10 to 60% of itself, and typically moves a centre by 0.1 eV, or by 0.3 for an early metal's d and 0.7 for a metal's p."}, "notes": ["Our DFT code projects the states on free atoms' orbitals, made orthogonal by Löwdin's method, and our own script averages over energy, so counts and shares are approximate.", "A shell's centre is the mean energy of the middle 80% of its filled states, over all its element's atoms, and its marks are the means around their 10% and 90% points. Its count includes its share of the bonds, so a formally empty shell has one too.", "Energies are from the valence-band top, and states are counted down to −12 eV. A shell may have gaps between its marks, so its centre is a mean and needn't be a level. Weight in a distant band can pull a mark far out, and the centre too.", "The shares of the highest filled and the lowest empty state are means over any states that are degenerate with them. Those within 0.3 eV can differ, since a flatter band nearby can outweigh that state.", "The rest of the states lies in shells that aren't named, such as most elements' outer s, or in no orbital, as between the atoms.", "The remaining notes are on the crystal's structure and ground state.", "In a crystal of molecules, the gap in r²SCAN+rVV10 was typically 35 to 45% narrower than by G₀W₀ in our tests."], "caution": "Some of these results are doubtful; see the notes after them.", "structure": {"cell": {"a": 7.005, "b": 7.21, "c": 11.38, "alpha": 104.1, "beta": 91.38, "gamma": 108.45}, "sites": [["C", "2i", -0.0087, 0.3026, 0.1479], ["C", "2i", 0.1265, 0.2922, 0.0455], ["C", "2i", 0.1678, 0.4246, 0.3596], ["C", "2i", 0.1914, 0.7736, 0.4314], ["C", "2i", 0.2387, 0.9622, 0.5133], ["C", "2i", 0.2345, 0.6129, 0.4599], ["C", "2i", 0.3165, 0.2474, 0.0783], ["C", "2i", 0.3354, -0.0135, 0.6273], ["C", "2i", 0.3314, 0.6389, 0.5733], ["C", "2i", 0.3828, 0.8284, 0.6565], ["C", "2i", 0.4349, 0.2146, 0.9693], ["H", "2i", 0.0518, 0.8383, 0.824], ["H", "2i", 0.0356, 0.1735, 0.9666], ["H", "2i", 0.1469, 0.6723, 0.8803], ["H", "2i", 0.1679, 0.4337, 0.0176], ["H", "2i", 0.2057, 0.086, 0.4891], ["H", "2i", 0.2736, 0.1132, 0.1138], ["H", "2i", 0.3442, 0.084, 0.8965], ["H", "2i", 0.3751, 0.132, 0.694], ["H", "2i", 0.3647, 0.5137, 0.5952], ["H", "2i", 0.4129, 0.3729, 0.1528], ["H", "2i", 0.4636, 0.8548, 0.7446], ["H", "2i", 0.4766, 0.3452, 0.9311], ["H", "2i", 0.4264, 0.8134, 1.0077], ["O", "2i", 0.128, 0.3124, 0.731], ["O", "2i", 0.2118, 0.7997, 0.203], ["O", "2i", 0.177, 0.26, 0.3623], ["N", "2i", 0.0895, 0.4619, 0.2586], ["S", "2i", 0.0805, 0.6984, 0.2796]], "relaxed_in": "r²SCAN+rVV10", "starting_structure": "a measured one from the Crystallography Open Database"}, "values": {"filled_shells": {"C 2p": {"electrons_per_atom": 2.9, "centre_eV": -4.06, "lower_mark_eV": -8.6, "upper_mark_eV": -0.8}, "H 1s": {"electrons_per_atom": 0.7, "centre_eV": -4.32, "lower_mark_eV": -9.2, "upper_mark_eV": -1.5}, "O 2p": {"electrons_per_atom": 4.7, "centre_eV": -2.91, "lower_mark_eV": -6.3, "upper_mark_eV": -0.4}, "N 2p": {"electrons_per_atom": 3.7, "centre_eV": -4.76, "lower_mark_eV": -10.8, "upper_mark_eV": -0.1}, "S 3p": {"electrons_per_atom": 1.7, "centre_eV": -7.03, "lower_mark_eV": -10.7, "upper_mark_eV": -4.0}}, "shares_within_0.3_eV_of_the_valence_band_top_percent": {"C 2p": 44, "O 2p": 28, "N 2p": 24, "H 1s": 3, "the rest": 2}, "shares_within_0.3_eV_of_the_conduction_band_bottom_percent": {"C 2p": 74, "O 2p": 16, "N 2p": 3, "S 3p": 2, "the rest": 4}, "shares_of_the_highest_filled_state_percent": {"C 2p": 47, "N 2p": 31, "O 2p": 17, "H 1s": 3, "the rest": 1}, "shares_of_the_lowest_empty_state_percent": {"C 2p": 75, "O 2p": 15, "N 2p": 3, "S 3p": 2, "the rest": 4}}, "ground_state": {"method": "r²SCAN+rVV10", "program": "our DFT code", "energy_above_hull_meV_per_atom": 198, "magnetic_order": "none"}, "notes_on_the_results": {"notes": ["What a shell has below the lowest energy that is counted, as in the 2s bands of N, O and F, is left out, so its count can be short. That limit may run through a band here, so the marks and centres of N 2p and S 3p may depend on it.", "The remaining notes are on the crystal's structure and ground state.", "The crystal's relaxation moved far from the starting structure.", "Its volume ends 10% smaller and its cell's b ends 7% shorter than in the measured structure from which it began. The calculation leaves out thermal and zero-point expansion."]}, "run_times": {"this_property": ["Our DFT code, r²SCAN+rVV10 single point with density of states (58 atoms, 48 k-points, 405-point k-mesh for the density of states): 2.2 min on 16 vCPUs (Intel Xeon)."]}}